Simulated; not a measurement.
{"formula": "CoIr7", "space_group": "Fm-3m", "property": "orbital make-up of the electronic states", "method": {"name": "r²SCAN, with Löwdin's projections of the states", "program": "our DFT code", "known_error": "In our tests on 61 crystals, our DFT code and VASP agreed within 0.05 eV on a centre and 1 point on a share nine times in ten, but another choice of orbitals often changes a share by 10 to 60% of itself, and typically moves a centre by 0.1 eV, or by 0.3 for an early metal's d and 0.7 for a metal's p."}, "notes": ["Our DFT code projects the states on free atoms' orbitals, made orthogonal by Löwdin's method, and our own script averages over energy, so counts and shares are approximate.", "A shell's centre is the mean energy of the middle 80% of its filled states, over all its element's atoms, and its marks are the means around their 10% and 90% points. Its count includes its share of the bonds, so a formally empty shell has one too.", "Energies are from the Fermi level, and states are counted down to −12 eV. A shell may have gaps between its marks, so its centre is a mean and needn't be a level. Weight in a distant band can pull a mark far out, and the centre too.", "Densities of states are of both spins, and are converged to about 5%, except beside narrow peaks and in dips. Those at the Fermi level are averaged over about 0.1 eV, so beside a steep edge they take in its tail.", "The rest of the states lies in shells that aren't named, such as most elements' outer s, or in no orbital, as between the atoms. Most metals' empty p shells aren't projected on, so their neighbours' counts and shares take in part of that weight.", "These states are calculated without spin–orbit coupling, which would split Ir 5d.", "The remaining notes are on the crystal's structure and ground state.", "r²SCAN puts the magnetic metals Cr, Fe and Co too low in energy beside many of their compounds, so one that has been made can seem unstable, most of all where that element is among its competing phases.", "r²SCAN can give a metal moments that are too large, or that the real one lacks, and can choose the wrong order."], "caution": "The crystal's structure or ground state is in some doubt; see the notes after the results.", "values": {"filled_shells": {"Co 3d": {"electrons_per_atom": 7.5, "centre_eV": -2.77, "lower_mark_eV": -5.2, "upper_mark_eV": -0.5}, "Ir 5d": {"electrons_per_atom": 7.9, "centre_eV": -3.77, "lower_mark_eV": -6.8, "upper_mark_eV": -0.8}}, "states_at_the_fermi_level_per_eV_per_atom": 0.76, "mean_states_per_eV_per_atom_in_ranges_from_the_fermi_level": {"−1.5 to 0 eV": 1.1, "−0.3 to 0 eV": 0.87, "0 to 0.3 eV": 0.79, "0 to 1.5 eV": 0.96}, "shares_at_the_fermi_level_percent": {"Ir 5d": 79, "Co 3d": 15, "the rest": 6}, "states_at_the_fermi_level_per_eV_per_atom_of_its_element": {"Co 3d": 0.93, "Ir 5d": 0.68}}, "structure": {"cell": {"a": 7.643}, "sites": [["Co", "4a", 0, 0, 0], ["Ir", "4b", 0.5, 0.5, 0.5], ["Ir", "24d", 0, 0.25, 0.25]], "relaxed_in": "r²SCAN", "starting_structure": "a calculated one from the Alexandria database"}, "ground_state": {"method": "r²SCAN", "program": "our DFT code", "energy_above_hull_meV_per_atom": 1, "magnetic_order": "ferromagnetic", "kind_of_order_is_decided_in_this_method": false}, "notes_on_the_results": {"notes": ["Within 1.5 eV of the Fermi level the density of states, per eV and atom and averaged over about 0.1 eV, is highest (1.34) at −0.65 eV. Within 1.5 eV of the Fermi level it is lowest (0.76) at the Fermi level.", "The remaining notes are on the crystal's structure and ground state.", "The magnetic order is undecided, since the lowest states are too close to rank with confidence."]}, "run_times": {"this_property": ["Our DFT code, r²SCAN single point with density of states (8 atoms, 8×8×8 k-mesh, 15×15×15 k-mesh for the density of states, spin-polarised): 17 s on 16 vCPUs (AMD EPYC)."]}}